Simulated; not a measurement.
{"formula": "CsAuS", "space_group": "Cmcm", "property": "Bader charges", "method": {"name": "r²SCAN+rVV10, with Bader's analysis of the density", "program": "our DFT code", "known_error": "In our tests on over 100 crystals, our DFT code's and VASP's mean charges of an element differed by 0.01 e in the median, and by about 0.3 e at most, in perchlorates, where our DFT code's match a calculation with all the electrons."}, "notes": ["A Bader charge is not an oxidation state: in a salt it's usually smaller, and in an alloy it also counts how the atoms share the space.", "Our own script averages the atoms' charges, and gives any maximum of the density on a bond between two like atoms of a non-metal or metalloid to those atoms.", "The values leave out spin–orbit coupling.", "The remaining notes are on the crystal's structure and ground state.", "The gap in r²SCAN+rVV10 is typically 20 to 30% too narrow, by our tests.", "With spin–orbit coupling a gap in r²SCAN+rVV10 is usually too narrow, so it needn't be nearer the real one than the gap without."], "caution": "The crystal's structure or ground state is in some doubt; see the notes after the results.", "structure": {"cell": {"a": 6.92, "b": 8.431, "c": 6.633}, "sites": [["Cs", "4c", 0, 0.377, 0.25], ["Au", "4a", 0, 0, 0], ["S", "4c", 0, 0.8076, 0.25]], "relaxed_in": "r²SCAN+rVV10", "starting_structure": "a calculated one from the Materials Project"}, "values": {"mean_charges_e": {"Cs": 0.81, "Au": -0.06, "S": -0.75}, "mean_basin_volumes_Å3": {"Cs": 35.7, "Au": 31.1, "S": 29.9}}, "ground_state": {"method": "r²SCAN+rVV10", "program": "our DFT code", "energy_above_hull_meV_per_atom": 0, "magnetic_order": "none"}, "notes_on_the_results": {"notes": ["The remaining notes are on the crystal's structure and ground state.", "Learned potentials relaxed some other structures of this formula and put them higher, and DFT didn't calculate them, so one may still be lower."]}, "run_times": {"this_property": ["Our DFT code, r²SCAN+rVV10 single point with Bader charges (6 atoms, 192 k-points): 12 s on 4 vCPUs (AMD EPYC)."]}}